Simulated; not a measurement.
{"formula": "PdPt4Cu", "space_group": "P4/mmm", "property": "plasma frequency and Fermi velocity", "method": {"name": "r²SCAN", "program": "The DFT code and BoltzTraP2 26.3.1", "known_error": "In our tests on 28 metals, its plasma frequencies missed the measured ones by 13% in the median and were mostly too high, most of all in the magnets Fe and FeSn, at 1.7 and 2.6 times the measured."}, "notes": ["BoltzTraP2 interpolated the bands from 10008 irreducible k-points. The sums over the Fermi surface are at 300 K, without spin–orbit coupling. The plasma frequency is Drude's, unscreened. All electrons are taken to have one mean free path λ, which isn't calculated. Correlations that make electrons heavier are left out.", "These are the figures of the magnetic order that is given, and can change much with that order."], "caution": "The crystal's structure or ground state is in some doubt; see the notes after the results.", "values": {"plasma_frequency_eV": 6.46, "rms_fermi_velocity_1e5_m_per_s": 4.02, "resistivity_times_mean_free_path_1e-16_ohm_m2": 6.01, "lowest_plasma_frequency_eV": 5.64, "highest_plasma_frequency_eV": 6.84, "resistivity_times_mean_free_path_along_best_axis_1e-16_ohm_m2": 5.33, "resistivity_times_mean_free_path_along_worst_axis_1e-16_ohm_m2": 8.07, "spin_polarisation_of_current_percent": 6}, "structure": {"cell": {"a": 2.756, "c": 11.544}, "sites": [["Pd", "1a", 0, 0, 0], ["Pt", "2g", 0, 0, 0.3456], ["Pt", "2h", 0.5, 0.5, 0.1712], ["Cu", "1d", 0.5, 0.5, 0.5]], "relaxed_in": "r²SCAN", "starting_structure": "a calculated one from the Alexandria database"}, "ground_state": {"method": "r²SCAN", "program": "dft", "energy_above_hull_meV_per_atom": 47, "magnetic_order": "ferromagnetic", "kind_of_order_is_decided_in_this_method": false}, "notes_on_the_results": {"notes": ["The plasma frequency is 6.84 eV in the ab plane and 5.64 along c, with a root mean square of 6.46.", "The resistivity times λ is 5.33 × 10⁻¹⁶ Ω m² in the ab plane and 8.07 along c, with a harmonic mean of 6.01.", "The mean plasma frequency is 4.71 eV for the majority spin and 4.43 eV for the minority spin, which add in squares. In these sums the two spins have 0.63 and 0.82 states per eV and atom, with root-mean-square velocities of 4.45 and 3.65 × 10⁵ m/s. With one relaxation time, the current's spin polarisation is 6%, in favour of the majority spin.", "The remaining notes are on the crystal's structure and ground state.", "The magnetic order is undecided, since the lowest states are too close to rank with confidence. DFT often gives a metal weak moments that the real one lacks, so this one's may not be real.", "Spin–orbit coupling takes the ground state's largest spin moment from 0.34 to 0.09 μB."]}, "run_times": {"this_property": ["r²SCAN single point with band energies, 35 runs (6 atoms, 1,296 k-points, spin-polarised): from 16 s (bands at 98 k-points) to 26 s (bands at 320 k-points) on 16 vCPUs, summing to 12 min.", "BoltzTraP2, band interpolation and Boltzmann transport, 4 runs (6 atoms, 28 bands): from 40 s (98 irreducible k-points) to 55 s (1,377 irreducible k-points) on 4 vCPUs (Intel Xeon), summing to 3.1 min.", "BoltzTraP2, band interpolation and Boltzmann transport, 2 runs (6 atoms, 28 bands): 2.3 min (3,750 irreducible k-points) and 11 min (10,008 irreducible k-points) on 32 vCPUs (AMD EPYC).", "Together these used 11 vCPU-hours."]}}